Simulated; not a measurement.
{"formula": "CuHf2S4", "space_group": "Fd-3m", "property": "orbital make-up of the electronic states", "method": {"name": "r²SCAN, with Löwdin's projections of the states", "program": "our DFT code", "known_error": "In our tests on 61 crystals, our DFT code and VASP agreed within 0.05 eV on a centre and 1 point on a share nine times in ten, but another choice of orbitals often changes a share by 10 to 60% of itself, and typically moves a centre by 0.1 eV, or by 0.3 for an early metal's d and 0.7 for a metal's p."}, "notes": ["Our DFT code projects the states on free atoms' orbitals, made orthogonal by Löwdin's method, and our own script averages over energy, so counts and shares are approximate.", "A shell's centre is the mean energy of the middle 80% of its filled states, over all its element's atoms, and its marks are the means around their 10% and 90% points. Its count includes its share of the bonds, so a formally empty shell has one too.", "Energies are from the Fermi level, and states are counted down to −12 eV, or −17 for Hf 5d and S 3p. A shell may have gaps between its marks, so its centre is a mean and needn't be a level. Weight in a distant band can pull a mark far out, and the centre too.", "Densities of states are of both spins, and are converged to about 5%, except beside narrow peaks and in dips. Those at the Fermi level are averaged over about 0.1 eV, so beside a steep edge they take in its tail.", "The rest of the states lies in shells that aren't named, such as most elements' outer s, or in no orbital, as between the atoms. Most metals' empty p shells aren't projected on, so their neighbours' counts and shares take in part of that weight.", "These states are calculated without spin–orbit coupling, which would split Hf 5d."], "structure": {"origin_choice": 2, "cell": {"a": 10.321}, "sites": [["Cu", "8a", 0.125, 0.125, 0.125], ["Hf", "16d", 0.5, 0.5, 0.5], ["S", "32e", 0.2522, 0.2522, 0.2522]], "relaxed_in": "r²SCAN", "starting_structure": "a calculated one from the Alexandria database"}, "values": {"filled_shells": {"Cu 3d": {"electrons_per_atom": 9.7, "centre_eV": -2.87, "lower_mark_eV": -5.1, "upper_mark_eV": -2.0}, "Hf 5d": {"electrons_per_atom": 2.8, "centre_eV": null, "lower_mark_eV": null, "upper_mark_eV": -0.8}, "S 3p": {"electrons_per_atom": 4.7, "centre_eV": -4.83, "lower_mark_eV": -6.6, "upper_mark_eV": -2.7}}, "states_at_the_fermi_level_per_eV_per_atom": 0.35, "mean_states_per_eV_per_atom_in_ranges_from_the_fermi_level": {"−1.5 to 0 eV": 0.11, "−0.3 to 0 eV": 0.27, "0 to 0.3 eV": 0.49, "0 to 1.5 eV": 0.45}, "shares_at_the_fermi_level_percent": {"Hf 5d": 74, "S 3p": 14, "Cu 3d": 2, "the rest": 10}, "states_at_the_fermi_level_per_eV_per_atom_of_its_element": {"Cu 3d": 0.061, "Hf 5d": 0.92, "S 3p": 0.084}}, "ground_state": {"method": "r²SCAN", "program": "our DFT code", "energy_above_hull_meV_per_atom": 34, "magnetic_order": "none"}, "notes_on_the_results": {"notes": ["Part of Hf 5d lies far down, among the s bands, which pull its lower mark down to −12.5 eV, and can pull its centre too, which comes out at −5.01 eV, so neither is given as a value.", "Within 1.5 eV of the Fermi level the density of states, per eV and atom and averaged over about 0.1 eV, is highest (0.55) at +0.80 eV. Within 1.5 eV of the Fermi level it is lowest (0.008) at −1.15 eV."]}, "run_times": {"this_property": ["Our DFT code, r²SCAN single point with density of states (14 atoms, 6×6×6 k-mesh, 11×11×11 k-mesh for the density of states): 11 s on 16 vCPUs (AMD EPYC)."]}}